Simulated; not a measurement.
{"step": "SiClCH3* → CH3* + SiCl*", "face": "TaSi₂(10-12)", "about": "Part of a network of reactions for the thermal atomic layer deposition of TaSi2 on itself. The slab was cut from the crystal at rev-vdW-DF2's lattice (a = 4.800, c = 6.586 Å), and is 7.6 Å thick, with its lowest 52% of atoms held and Si outermost. In rev-vdW-DF2 it had the lowest surface energy of 24 endings of 6 low-index faces that aren't polar, each in its smallest cell, at chemical potentials midway between those of the film's equilibria with its two neighbouring solids. In rev-vdW-DF2's tests of this slab with Cl, CO and an adatom, a finer k-mesh than the energies' moved an energy of adsorption by up to 0.009 eV (0.6%), a wider cell (where the site was the same) by 0.01 eV (0.7%), and more held layers by 0.06 eV (3.8%), where the percentages are of those energies' mean size.", "method": "Plane-wave PAW DFT in our DFT code. rev-vdW-DF2 made the structures and vibrations, from starts that learned potentials proposed, and r²SCAN+rVV10, optB88-vdW and RPBE are single points on those structures. optB88-vdW is close kin to rev-vdW-DF2, so their agreement shows little, and RPBE has no dispersion, so it binds large fragments too weakly. A star marks what is adsorbed. Each fragment is alone in its cell on a clean face, where a film that grows is crowded and rough. Energies are electronic, with no zero-point energy unless they say so. The slab is Ta27Si60, with its lowest 45 atoms held, in a cell of 1.53 nm² by 25 Å, with a dipole correction. Its k-mesh is 2×2 shifted for structures and 3×3 shifted for energies, which are extrapolated from a Gaussian smearing of 0.2 eV. Each energy had a search for lower electronic states. rev-vdW-DF2's also tested for a magnet, and the other methods have spin only where it found one. Wavenumbers are with the slab held still, so by the reduced mass the stretch of a bond to one of its atoms is too low, by up to about half where that atom is much the lighter. Reactants and products are each at their lowest found, and apart, from runs that aren't among those timed here. Atoms count as bonded within 1.22 times the sum of their covalent radii plus 0.1 Å, and hollows of different stacking aren't told apart.", "search": "The learned potential PET-MAD began 18 scans and 40 guesses with the bonds half made, and refined the lowest, which it also tried at 24 other places. Another learned potential climbed from 32 copies of the lowest tops. DFT tried 2 of the lowest paths, and a lower one may exist. Moves between sites and conformers are taken to be faster than the step. One calculator jumped between all these structures, which is the likely cause of any warning on its trajectory's energy.", "known_errors": ["Against 15 barriers of small molecules on Ru, Rh, Ir and NiAl, derived from measurements (three are those of functionals that match molecular beams, one of them RPBE), the mean absolute error was 0.41 eV (46% of the mean size) in rev-vdW-DF2, 0.50 (55%) in r²SCAN+rVV10, 0.35 (39%) in optB88-vdW and 0.16 (18%) in RPBE. On average rev-vdW-DF2 put the 7 from the gas 0.56 eV (77%) too low, the 5 splittings on the surface 0.29 eV (31%) too low and the 3 recombinations 0.28 eV (22%) too high. In rev-vdW-DF2, 29 differences between them of over 0.2 eV (0.87 on average) were 58% off, and 86% had the right sign. So rev-vdW-DF2 missed our pass mark (0.2 eV and 25%, with differences under 50% off and 85% right in sign). RPBE met it. Trends between faces are barely tested. No measured case had a halogen, a precursor or a large ligand, or was on Mo or a silicide.", "A random 162 steps were searched again on PET-MAD alone, about three times as hard and from another seed. In rev-vdW-DF2 its top was over 0.1 eV lower (about 14% of a typical barrier) in 24, and that much higher in 11. Only 10 of the lower ones were converged saddles that lead to the products, and those were at most 0.5 eV lower.", "As a test of the program alone, VASP made r²SCAN+rVV10 single points on the same structures for 1099 steps of smaller fragments without spin. Its barriers differed from our DFT code's by a mean 0.004 eV (0.6% of their mean size), and by at most 0.03."], "outcome": "The top is a saddle that was converged on DFT's forces, with a negative curvature along its mode. DFT relaxations from its two sides gave the structures before and after it. Those could stop at 0.05 eV/Å, so either may be a shelf and no true minimum.", "reaction_energy_eV": {"rev-vdW-DF2": -0.35, "r²SCAN+rVV10": -0.43, "optB88-vdW": -0.2, "RPBE": -0.14, "range": "0.29 eV, 104% of their mean size (0.23 eV without RPBE)", "signs": "agree"}, "in_rev-vdW-DF2": {"apart": {"SiClCH3*": "Si to 1 Si and 1 Ta", "CH3*": "C to 1 Si and 1 Ta; H to 1 Ta", "SiCl*": "Si to 2 Si and 2 Ta"}, "along_the_path": {"before": {"eV_against_the_top_on_the_structures_mesh": -1.23, "parting_C1–Si5_Å": 1.89, "bonded": "Si to 1 Si and 1 Ta"}, "top": {"eV_against_the_top_on_the_structures_mesh": 0.0, "parting_C1–Si5_Å": 2.29, "bonded": "C to 1 Si; Si to 2 Si and 1 Ta"}, "after": {"eV_against_the_top_on_the_structures_mesh": -1.65, "parting_C1–Si5_Å": 4.75, "bonded": "C to 1 Si and 1 Ta; H to 1 Ta; Si to 2 Si and 2 Ta"}}, "at_the_top": {"bonds_to_the_slab_Å": {"C1–Si(s)": [2.12], "Si5–Si(s)": [2.33, 2.59], "Si5–Ta(s)": [2.51]}, "own_bonds_Å": {"C1–H2": 1.1, "C1–H3": 1.1, "C1–H4": 1.11, "C1–Si5": 2.29, "Si5–Cl6": 2.08}, "bader_charge_e": -0.48, "bader_charges_e": {"C1": -0.73, "H2": 0.05, "H3": 0.06, "H4": 0.07, "Si5": 0.79, "Cl6": -0.73}, "work_function_eV": {"clean": 4.94, "with_it": 4.7}, "d_band_centre_of_the_bonded_atoms_when_clean_eV": 0.61, "largest_move_of_a_slab_atom_Å": 0.28, "wavenumbers_cm-1": "288i 42i 61 78 143 165 257 272 356 533 586 689 1195 1362 1375 2895 2936 3019"}}, "run_times": ["a search for a fragment's poses with the learned potential PET-MAD (93 atoms): 865 s on 16 vCPUs (Intel Xeon).", "a search for a step's saddles with the learned potential PET-MAD (93 atoms): 1,512 s on 16 vCPUs (AMD EPYC).", "rev-vdW-DF2 search for a saddle and its ends in our DFT code, with the learned potential PET-MAD choosing the steps, 2 runs (93 atoms): 696 to 3,534 s each on 16 vCPUs (AMD EPYC, Intel Xeon).", "rev-vdW-DF2 relaxation of a slab in our DFT code (87 atoms): 36 s on 16 vCPUs (AMD EPYC).", "rev-vdW-DF2 single point on a slab in our DFT code, with a search for lower electronic states, 3 runs (87 to 93 atoms): 24 to 1,003 s each on 16 vCPUs (AMD EPYC, Intel Xeon).", "r²SCAN+rVV10 single point on a slab in our DFT code, with a search for lower electronic states, 2 runs (87 to 93 atoms): 135 to 335 s each on 16 vCPUs (AMD EPYC, Intel Xeon).", "optB88-vdW single point on a slab in our DFT code, with a search for lower electronic states, 2 runs (87 to 93 atoms): 43 to 78 s each on 16 vCPUs (AMD EPYC).", "RPBE single point on a slab in our DFT code, with a search for lower electronic states, 2 runs (87 to 93 atoms): 48 to 95 s each on 16 vCPUs (AMD EPYC, Intel Xeon).", "searches for saddles and their ends with a learned potential, and not DFT (93 atoms): 53 s on one shared H100.", "rev-vdW-DF2 force constants of an adsorbate by finite differences in our DFT code (93 atoms): 773 s on 16 vCPUs (AMD EPYC)."]}